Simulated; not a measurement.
{"formula": "SrAcZn2", "space_group": "Fm-3m", "property": "plasma frequency and Fermi velocity", "method": {"name": "r²SCAN", "program": "The DFT code and BoltzTraP2 26.3.1", "known_error": "In our tests on 28 metals, its plasma frequencies missed the measured ones by 13% in the median and were mostly too high, most of all in the magnets Fe and FeSn, at 1.7 and 2.6 times the measured."}, "notes": ["BoltzTraP2 interpolated the bands from 165 irreducible k-points. The sums over the Fermi surface are at 300 K, without spin–orbit coupling. The plasma frequency is Drude's, unscreened. All electrons are taken to have one mean free path λ, which isn't calculated. Correlations that make electrons heavier are left out."], "values": {"plasma_frequency_eV": 4.65, "rms_fermi_velocity_1e5_m_per_s": 6.73, "resistivity_times_mean_free_path_1e-16_ohm_m2": 16.1}, "structure": {"cell": {"a": 7.78}, "sites": [["Sr", "4a", 0, 0, 0], ["Ac", "4b", 0.5, 0.5, 0.5], ["Zn", "8c", 0.25, 0.25, 0.25]], "relaxed_in": "r²SCAN", "starting_structure": "a calculated one from the Materials Project"}, "ground_state": {"method": "r²SCAN", "program": "dft", "energy_above_hull_meV_per_atom": 11, "magnetic_order": "none"}, "notes_on_the_results": {"notes": ["On their own k-mesh, these sums have 0.54 states per eV and atom at the Fermi level."]}, "run_times": {"this_property": ["r²SCAN single point with band energies, 5 runs (4 atoms, 7×7×7 k-mesh): from 4 s (bands at 35 k-points) to 13 s (bands at 320 k-points) on 4 vCPUs (AMD EPYC), summing to 39 s.", "BoltzTraP2, band interpolation and Boltzmann transport, 3 runs (4 atoms, 4 bands): from 8 s (165 irreducible k-points) to 14 s (35 irreducible k-points) on 4 vCPUs (AMD EPYC), summing to 33 s.", "Together these used 4.8 vCPU-minutes."]}}